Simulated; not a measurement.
{"series": "Wet etching by Br₂, as an oxidant, with 3 further water molecules: MH–H with two M′H₃ groups", "what_changes": "the elements M and M′", "about": "These values are gathered from the members' own records, and the series may have further members that aren't given here. A pair of members is compared in the methods that have both. The methods disagree on it if two put it in opposite orders, each by more than any stated margin, and it's otherwise too close to tell if one is within that margin. Signs are counted likewise. A percentage is null where the mean size is within the margin. Agreement between methods doesn't show that they're right.", "quantities": [{"quantity": "the free-energy barrier at 25 °C, in kJ/mol, as the largest rise from the separate reactants, their complex or an intermediate", "methods_and_checks": ["Each cluster is a free molecule, whose name gives the bond that breaks after a dash, or as atoms 1 and 2 of its SMILES, and one step's rate isn't a film's etch rate. The functionals' values are def2-TZVPD single points by PySCF 2.15.1, in SMD water unless another continuum is named, on B3LYP-D4's structures, which a learned potential proposed, and with B3LYP-D4's vibrations. Any CCSD(T) is Psi4 1.11's DLPNO, with MP2's correction to the basis limit and ωB97M-V's solvation. The separate reactants are the cluster alone, and the etchant with its waters, each at 1 mol/L but for water, which is pure. Every method's barrier is along the path whose top is the lowest found by ωB97M-V, though it may start from a minimum beside that path, and every method's highest free energy is on that same path, which needn't be the lowest by the other methods. These calculations missed their check against measurements. ωB97M-V's barriers are 13 kJ/mol (17%) off on average for molecules in water, and order 49 of 53 clearly different pairs rightly, but its differences are about as far off as the measured ones are large. Against films' etch rates it's 27 kJ/mol (30%) off for Si, Ge and their compounds, and 44 (54%) too low for metals' oxides. It orders only 24 of 35 clear pairs of films rightly, and wrongly makes nitride faster than silica in dilute HF, and Ge slower than Si in H₂O₂.", "The products' complex is the lowest oxidised form that was found, which may lie further steps beyond the last saddle."], "members": [{"member": "SiH(SiH₃)₂–H", "note": "Oxidation in one step. Its record lists a doubt.", "ωB97M-V": 42.7, "PBE0-D3(BJ)": 36.5, "r²SCAN-D4": 38.5, "LC-ωPBE-D3(BJ)": 40.8, "ωB97M-V in C-PCM": 47.9}, {"member": "GeH(GeH₃)₂–H", "note": "Oxidation in one step. Its record lists a doubt.", "ωB97M-V": 30.9, "PBE0-D3(BJ)": 31.6, "r²SCAN-D4": 39.5, "LC-ωPBE-D3(BJ)": 25.9, "ωB97M-V in C-PCM": 41.9}], "agreement": {"margin": 4.0, "all methods": {"on_each_member's_sign": {"agree": 2, "disagree": 0}, "on_each_pair's_order": {"agree": 0, "disagree": 0, "too_close_to_tell": 1}}, "PBE0-D3(BJ) against ωB97M-V": {"on_each_member's_sign": {"agree": 2, "disagree": 0}, "on_each_pair's_order": {"agree": 1, "disagree": 0}, "mean_difference": -2.75, "mean_absolute_difference_as_percent_of_the_mean_size": 9.4, "mean_absolute_difference_in_changes_between_members_as_percent_of_their_mean_size": 58.5}, "r²SCAN-D4 against ωB97M-V": {"on_each_member's_sign": {"agree": 2, "disagree": 0}, "on_each_pair's_order": {"agree": 0, "disagree": 0, "too_close_to_tell": 1}, "mean_difference": 2.2, "mean_absolute_difference_as_percent_of_the_mean_size": 17.4, "mean_absolute_difference_in_changes_between_members_as_percent_of_their_mean_size": 108.5}, "LC-ωPBE-D3(BJ) against ωB97M-V": {"on_each_member's_sign": {"agree": 2, "disagree": 0}, "on_each_pair's_order": {"agree": 1, "disagree": 0}, "mean_difference": -3.45, "mean_absolute_difference_as_percent_of_the_mean_size": 9.4, "mean_absolute_difference_in_changes_between_members_as_percent_of_their_mean_size": 26.3}, "ωB97M-V in C-PCM against ωB97M-V": {"on_each_member's_sign": {"agree": 2, "disagree": 0}, "on_each_pair's_order": {"agree": 1, "disagree": 0}, "mean_difference": 8.1, "mean_absolute_difference_as_percent_of_the_mean_size": 22.0, "mean_absolute_difference_in_changes_between_members_as_percent_of_their_mean_size": 49.2}}}, {"quantity": "the path's highest free energy above the separate reactants at 25 °C, in kJ/mol", "methods_and_checks": ["Each cluster is a free molecule, whose name gives the bond that breaks after a dash, or as atoms 1 and 2 of its SMILES, and one step's rate isn't a film's etch rate. The functionals' values are def2-TZVPD single points by PySCF 2.15.1, in SMD water unless another continuum is named, on B3LYP-D4's structures, which a learned potential proposed, and with B3LYP-D4's vibrations. Any CCSD(T) is Psi4 1.11's DLPNO, with MP2's correction to the basis limit and ωB97M-V's solvation. The separate reactants are the cluster alone, and the etchant with its waters, each at 1 mol/L but for water, which is pure. Every method's barrier is along the path whose top is the lowest found by ωB97M-V, though it may start from a minimum beside that path, and every method's highest free energy is on that same path, which needn't be the lowest by the other methods. These calculations missed their check against measurements. ωB97M-V's barriers are 13 kJ/mol (17%) off on average for molecules in water, and order 49 of 53 clearly different pairs rightly, but its differences are about as far off as the measured ones are large. Against films' etch rates it's 27 kJ/mol (30%) off for Si, Ge and their compounds, and 44 (54%) too low for metals' oxides. It orders only 24 of 35 clear pairs of films rightly, and wrongly makes nitride faster than silica in dilute HF, and Ge slower than Si in H₂O₂.", "The products' complex is the lowest oxidised form that was found, which may lie further steps beyond the last saddle."], "members": [{"member": "SiH(SiH₃)₂–H", "ωB97M-V": 42.7, "PBE0-D3(BJ)": 36.5, "r²SCAN-D4": 38.5, "LC-ωPBE-D3(BJ)": 40.8, "ωB97M-V in C-PCM": 47.9}, {"member": "GeH(GeH₃)₂–H", "ωB97M-V": 30.9, "PBE0-D3(BJ)": 31.6, "r²SCAN-D4": 39.5, "LC-ωPBE-D3(BJ)": 25.9, "ωB97M-V in C-PCM": 41.9}], "agreement": {"margin": 4.0, "all methods": {"on_each_member's_sign": {"agree": 2, "disagree": 0}, "on_each_pair's_order": {"agree": 0, "disagree": 0, "too_close_to_tell": 1}}, "PBE0-D3(BJ) against ωB97M-V": {"on_each_member's_sign": {"agree": 2, "disagree": 0}, "on_each_pair's_order": {"agree": 1, "disagree": 0}, "mean_difference": -2.75, "mean_absolute_difference_as_percent_of_the_mean_size": 9.4, "mean_absolute_difference_in_changes_between_members_as_percent_of_their_mean_size": 58.5}, "r²SCAN-D4 against ωB97M-V": {"on_each_member's_sign": {"agree": 2, "disagree": 0}, "on_each_pair's_order": {"agree": 0, "disagree": 0, "too_close_to_tell": 1}, "mean_difference": 2.2, "mean_absolute_difference_as_percent_of_the_mean_size": 17.4, "mean_absolute_difference_in_changes_between_members_as_percent_of_their_mean_size": 108.5}, "LC-ωPBE-D3(BJ) against ωB97M-V": {"on_each_member's_sign": {"agree": 2, "disagree": 0}, "on_each_pair's_order": {"agree": 1, "disagree": 0}, "mean_difference": -3.45, "mean_absolute_difference_as_percent_of_the_mean_size": 9.4, "mean_absolute_difference_in_changes_between_members_as_percent_of_their_mean_size": 26.3}, "ωB97M-V in C-PCM against ωB97M-V": {"on_each_member's_sign": {"agree": 2, "disagree": 0}, "on_each_pair's_order": {"agree": 1, "disagree": 0}, "mean_difference": 8.1, "mean_absolute_difference_as_percent_of_the_mean_size": 22.0, "mean_absolute_difference_in_changes_between_members_as_percent_of_their_mean_size": 49.2}}}, {"quantity": "the free energy of the whole reaction with the neutral reagent, between separate molecules with no explicit water at 25 °C, in kJ/mol", "methods_and_checks": ["Each cluster is a free molecule, whose name gives the bond that breaks after a dash, or as atoms 1 and 2 of its SMILES, and one step's rate isn't a film's etch rate. The functionals' values are def2-TZVPD single points by PySCF 2.15.1, in SMD water unless another continuum is named, on B3LYP-D4's structures, which a learned potential proposed, and with B3LYP-D4's vibrations. Any CCSD(T) is Psi4 1.11's DLPNO, with MP2's correction to the basis limit and ωB97M-V's solvation. The separate reactants are the cluster alone, and the etchant with its waters, each at 1 mol/L but for water, which is pure.", "Against eight measured equilibria, ωB97M-V's net reactions are 28 kJ/mol (109%) too favourable for the four in which HF replaces a borate's OH, and 6 (47%) off on average for the rest."], "members": [{"member": "SiH(SiH₃)₂–H", "ωB97M-V": -189.7, "PBE0-D3(BJ)": -188.4, "r²SCAN-D4": -189.0, "LC-ωPBE-D3(BJ)": -198.3, "CCSD(T)": -187.4, "ωB97M-V in C-PCM": -189.5}, {"member": "GeH(GeH₃)₂–H", "ωB97M-V": -190.9, "PBE0-D3(BJ)": -189.5, "r²SCAN-D4": -189.7, "LC-ωPBE-D3(BJ)": -195.6, "CCSD(T)": -187.7, "ωB97M-V in C-PCM": -185.1}], "agreement": {"margin": 4.0, "all methods": {"on_each_member's_sign": {"agree": 2, "disagree": 0}, "on_each_pair's_order": {"agree": 0, "disagree": 0, "too_close_to_tell": 1}}, "PBE0-D3(BJ) against ωB97M-V": {"on_each_member's_sign": {"agree": 2, "disagree": 0}, "on_each_pair's_order": {"agree": 0, "disagree": 0, "too_close_to_tell": 1}, "mean_difference": 1.35, "mean_absolute_difference_as_percent_of_the_mean_size": 0.7, "mean_absolute_difference_in_changes_between_members_as_percent_of_their_mean_size": null}, "r²SCAN-D4 against ωB97M-V": {"on_each_member's_sign": {"agree": 2, "disagree": 0}, "on_each_pair's_order": {"agree": 0, "disagree": 0, "too_close_to_tell": 1}, "mean_difference": 0.95, "mean_absolute_difference_as_percent_of_the_mean_size": 0.5, "mean_absolute_difference_in_changes_between_members_as_percent_of_their_mean_size": null}, "LC-ωPBE-D3(BJ) against ωB97M-V": {"on_each_member's_sign": {"agree": 2, "disagree": 0}, "on_each_pair's_order": {"agree": 0, "disagree": 0, "too_close_to_tell": 1}, "mean_difference": -6.65, "mean_absolute_difference_as_percent_of_the_mean_size": 3.5, "mean_absolute_difference_in_changes_between_members_as_percent_of_their_mean_size": null}, "CCSD(T) against ωB97M-V": {"on_each_member's_sign": {"agree": 2, "disagree": 0}, "on_each_pair's_order": {"agree": 0, "disagree": 0, "too_close_to_tell": 1}, "mean_difference": 2.75, "mean_absolute_difference_as_percent_of_the_mean_size": 1.4, "mean_absolute_difference_in_changes_between_members_as_percent_of_their_mean_size": null}, "ωB97M-V in C-PCM against ωB97M-V": {"on_each_member's_sign": {"agree": 2, "disagree": 0}, "on_each_pair's_order": {"agree": 0, "disagree": 0, "too_close_to_tell": 1}, "mean_difference": 3.0, "mean_absolute_difference_as_percent_of_the_mean_size": 1.6, "mean_absolute_difference_in_changes_between_members_as_percent_of_their_mean_size": null}}}]}